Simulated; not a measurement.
{"formula": "Rb2AgF6", "space_group": "I4/mmm", "property": "refractive index and optical absorption", "method": {"name": "r²SCAN by independent particles, moved to HSE06's gap, without excitons, local fields, phonons or spin–orbit coupling", "program": "dft", "known_error": "We have no test on magnets, and in our tests on 54 other crystals with direct gaps over 1.2 eV, it missed the refractive index measured below the gap by 3% on average."}, "notes": ["The onsets share the error of HSE06's gap. We have no test on such magnets, and in our tests on 44 magnetic insulators of 3d metals HSE06 missed the measured gap by 0.7 eV on average.", "The remaining notes are on the crystal's structure and ground state.", "r²SCAN can choose the wrong magnetic order, or give one to a crystal that really has none."], "caution": "Some of these results are doubtful; see the notes after them.", "structure": {"cell": {"a": 5.918, "c": 9.046}, "sites": [["Rb", "4d", 0, 0.5, 0.25], ["Ag", "2a", 0, 0, 0], ["F", "4e", 0, 0, 0.2312], ["F", "8h", 0.23, 0.23, 0]], "relaxed_in": "r²SCAN", "starting_structure": "a calculated one from the Alexandria database"}, "values": {"refractive_index_at_long_wavelengths": 1.7, "electronic_permittivity": 2.9, "refractive_index_at_589_nm": 1.8, "refractive_index_at_589_nm_by_polarisation": {"across c": 1.76, "along c": 1.88}, "birefringence_at_long_wavelengths": 0.047, "birefringence_at_589_nm": 0.118, "abbe_number": null, "onset_of_direct_absorption_at_1_per_μm_eV": 2.41, "onset_above_band_gap_eV": 0.36, "onset_of_direct_absorption_at_10_per_μm_eV": 2.69, "direct_absorption_at_589_nm_per_μm": 0.034, "efficiency_of_an_ideal_solar_cell_0.5_μm_thick_by_direct_absorption_percent": 7.9}, "ground_state": {"method": "r²SCAN", "program": "dft", "energy_above_hull_meV_per_atom": 8, "magnetic_order": "antiferromagnetic"}, "notes_on_the_results": {"notes": ["Every transition is moved up by 1.47 eV, which makes the least direct gap 2.07 eV, as in HSE06. The band gap in HSE06 is 2.05 eV, and without phonons nothing is absorbed between the two.", "The transition across r²SCAN's least direct gap is forbidden or nearly so: its Kane energy 2|p|²/m is under 0.01 eV. No transition at that point up to 3.0 eV higher has a mean Kane energy of 1 eV.", "Direct absorption that is under 1 per μm, but can still matter in a thick piece, begins at the least direct gap of 2.07 eV.", "Some polarisation reaches 1 per μm at 2.39 eV, and at 2.48 eV all of them do, a spread of 0.10 eV. By axis, it is first reached at 2.48 eV across c and 2.39 eV along c.", "Up to 9 eV, the mean ε₂, smoothed by 0.1 eV, has peaks of 0.66 at 2.7 eV, 7.0 at 4.2 eV, 1.8 at 5.0 eV and 7.6 at 5.9 eV.", "Light of 589 nm lies above the direct gap, so the index there is the real part of a complex one, which we haven't tested and which can change fast with the wavelength. The mean index rises by 0.1068 from 656 to 486 nm, for an Abbe number of 7.5, which doesn't count, since the crystal absorbs at or near those wavelengths.", "Sunlight (AM1.5G) offers 13.6 mA/cm² above the band gap of 2.05 eV, of which a film 500 nm thick on a mirror, with no reflection at its front, absorbs 5.0. With only the radiative loss of a perfect absorber with that gap, a film's efficiency would be 7.9%. That is as uncertain as the absorption near the edge.", "The shift exceeds the gap that it corrects, so the strength of the absorption near the edge is uncertain. Where that absorption is strong, the index is uncertain too, even at long wavelengths. In a magnet one shift for all transitions is crude, and those within an ion's own shell, which colour many such crystals, are missing.", "The remaining notes are on the crystal's structure and ground state.", "The crystal's relaxation began in space group Fm-3m with 9 atoms in the primitive cell, and didn't keep that symmetry.", "The crystal lies 8 meV per atom above another structure of this formula, one from OQMD in space group C2/m.", "Without a U, the gap in r²SCAN of a compound with moments on an open d shell can be several times too narrow."]}, "run_times": {"this_property": ["HSE06 single point with band energies (18 atoms, 32 k-points, bands at 1 k-point, spin-polarised): 36 s on 16 vCPUs (Intel Xeon).", "r²SCAN single point with independent-particle optics (18 atoms, 128 k-points, 143 bands, k·p interpolation between the k-points, spin-polarised): 42 s on 16 vCPUs (Intel Xeon).", "r²SCAN single point with independent-particle optics (18 atoms, 128 k-points, 1 k-point for the optics, 25 empty bands, spin-polarised): 13 s on 16 vCPUs (AMD EPYC).", "Together these used 24 vCPU-minutes."]}}